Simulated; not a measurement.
{"fragment": "SiCl4", "formula": "SiCl4", "covered_by": "CH3*, 10 in the cell, or 6.5 a nm²", "face": "NbSi₂(10-12)", "about": "Part of a network of reactions for the thermal atomic layer deposition of NbSi2 on itself. The slab was cut from the crystal at rev-vdW-DF2's lattice (a = 4.810, c = 6.607 Å), and is 7.6 Å thick, with its lowest 52% of atoms held and Si outermost. In rev-vdW-DF2 it had the lowest surface energy, by only 1 to 3%, of 24 endings of 6 low-index faces that aren't polar, each in its smallest cell, at chemical potentials midway between those of the film's equilibria with its two neighbouring solids. In rev-vdW-DF2's tests of this slab with Cl, CO and an adatom, a finer k-mesh than the energies' moved an energy of adsorption by up to 0.006 eV (0.5%), a wider cell (where the site was the same) by 0.01 eV (1.0%), and more held layers by 0.03 eV (2.5%), where the percentages are of those energies' mean size.", "method": "Plane-wave PAW DFT in our DFT code. rev-vdW-DF2 made the structures and vibrations, from starts that learned potentials proposed, and r²SCAN+rVV10, optB88-vdW and RPBE are single points on those structures. optB88-vdW is close kin to rev-vdW-DF2, so their agreement shows little. RPBE has no dispersion, so it binds large fragments too weakly, to the slab and to each other. A star marks what is adsorbed. Energies are electronic, with no zero-point energy unless they say so. PET-MAD ran with D3 dispersion. The slab is Nb27Si60, with its lowest 45 atoms held, in a cell of 1.53 nm² by 27.5 Å, with a dipole correction. Its k-mesh is 2×2 shifted for structures and 3×3 shifted for energies, which are extrapolated from a Gaussian smearing of 0.2 eV. Each energy had a search for lower electronic states. rev-vdW-DF2's also tested for a magnet, and the other methods have spin only where it found one. In a bond or a structure the slab's atoms are marked (s) and the layer's (l), and z is from the slab's highest atom under the layer alone. Atoms count as bonded within 1.22 times the sum of their covalent radii plus 0.1 Å, and hollows of different stacking aren't told apart. Wavenumbers are with the slab held still, so by the reduced mass the stretch of a bond to one of its atoms is too low, by up to about half where that atom is much the lighter. The layer is held still too, so the stretch of a heavy atom's bond to one of its light atoms can be several times too low. The layer's copies are spectators, and whatever the equation names is added to them. Every structure has that same count, which stay whole on the slab but are arranged anew, and its energy is taken against the layer alone, as its own search arranged it, which needn't be the lowest way. What is added can squeeze the spectators into the rest of a small cell, which can cost more than on a wide face at this coverage. Only a metal atom that is added, bare or in a complex, may bond to spectators, and not if one of its ligands is their like. Any other bond to one counts as another species, and so as another step. Whether such a layer would form, or last at a process's temperature, isn't tested here.", "the_layer_alone_in_rev-vdW-DF2": {"copies_by_their_bonds": {"C to 1 Nb and 1 Si; H to 1 Nb": 6, "C to 1 Si": 4}, "it_rebuilds_the_face": "It moves atoms of the slab by up to about 1.2 Å."}, "known_errors": ["Against 9 binding energies of H, O and small molecules on Ru, Rh and Ir, derived from measurements, the mean absolute error was 0.33 eV (29% of the mean size) in rev-vdW-DF2, 0.49 (43%) in r²SCAN+rVV10, 0.33 (29%) in optB88-vdW and 0.29 (25%) in RPBE. In rev-vdW-DF2, all of them were too strong. RPBE's error is mostly that of NH₃ and two alkanes, which it binds too weakly or not at all. In rev-vdW-DF2, 7 differences between them of over 0.2 eV (0.61 on average) were 25% off, and 100% had the right sign. So rev-vdW-DF2 missed our pass mark (0.2 eV and 25%, with differences under 50% off and 85% right in sign). Trends between faces are barely tested. No measured case had a halogen, a precursor or a large ligand, or was on Mo or a compound.", "That check is of clean faces. Among spectators only two values were checked, water's binding among O on Ru and CO's barrier to burning among O on Rh (with 0.44 of a layer, against the measured 0.5), and the mean absolute error was 0.18 eV (20% of the mean size) in rev-vdW-DF2, 0.33 (37%) in r²SCAN+rVV10, 0.18 (21%) in optB88-vdW and 0.27 (30%) in RPBE. These are too few for a pass.", "A lower arrangement may exist. A fragment that is no step's reactant has seldom had such a start.", "Of 161 random states and tops on covered faces, a search twice as long from another seed found one lower by over 0.1 eV for 29 (18%), by 1.12 eV at most, and only a higher one for 25. It found one for 1 of the 2 that had none.", "In 14 random cases with no spin in the narrower cells, VASP's r²SCAN+rVV10 gave the saddles' heights over their two ends within 0.008 eV of this program's on average (1.0% of their mean size), and 0.04 eV at worst."], "search": "The learned potential PET-MAD relaxed 112 starts, and then 64 changes to the lowest. The starts brought the free molecule down onto the layer or into a hole in it, or took its poses from the clean face, so a lower form may lie behind a barrier. Some were set aside, as one of the slab's atoms left its site (2 starts). Another learned potential relaxed the lowest again. DFT relaxed 4 of the proposed structures.", "reaction": "SiCl4(g) → SiCl4*", "its_energy_eV": {"covered": {"rev-vdW-DF2": -0.36, "r²SCAN+rVV10": -0.39, "optB88-vdW": -0.51, "RPBE": 0.21, "range": "0.72 eV, 196% of their mean size (0.15 eV without RPBE)", "signs": "differ, but only by RPBE's"}, "clean": {"rev-vdW-DF2": -0.41, "r²SCAN+rVV10": -0.41, "optB88-vdW": -0.52, "RPBE": 0.22}}, "rise_from_the_clean_face_eV": {"rev-vdW-DF2": 0.04, "r²SCAN+rVV10": 0.03, "optB88-vdW": 0.01, "RPBE": -0.01, "range": "0.05 eV, of values near zero (0.03 eV without RPBE)", "signs": "too near zero to tell"}, "in_rev-vdW-DF2": {"bonded": "it lies clear of the slab", "bonded_on_the_clean_face": "no bond to the slab", "bonds_to_the_slab_Å": "none, and the nearest contact is 4.33 Å", "own_bonds_Å": {"Cl1–Si2": 2.04, "Si2–Cl3": 2.04, "Si2–Cl4": 2.04, "Si2–Cl5": 2.04}, "bader_charge_e": -0.01, "bader_charges_e": {"Cl1": -0.72, "Si2": 2.87, "Cl3": -0.72, "Cl4": -0.72, "Cl5": -0.72}, "work_function_eV": {"the_layer_alone": 3.54, "with_it": 3.53}, "wavenumbers_cm-1": "13 17 23 29 33 41 139 141 207 208 208 395 582 585 593", "to_the_nearest_spectators_Å": ["Cl1–H(l) 2.88", "Cl5–H(l) 3.00", "Cl3–H(l) 3.06"], "structure_Å": "Cl1 0.00 0.00 3.58; Si2 1.80 -0.09 4.53; Cl3 2.95 -1.52 3.66; Cl4 1.51 -0.55 6.49; Cl5 2.73 1.72 4.40; H(l) -2.32 0.29 1.90; H(l) 3.05 0.87 1.53; H(l) 1.61 -3.44 1.69"}, "doubts": ["Some of these results are doubtful; see the notes after them."], "notes_on_the_results": {"doubts": ["SiCl4*, with the layer, moves an atom of the slab by about 1.2 Å, so it doesn't simply lie on the face as that was cut."]}, "run_times": ["a search for a fragment's layers with the learned potential PET-MAD (167 atoms): 6,294 s on 16 vCPUs (AMD EPYC).", "anneals by molecular dynamics, and relaxations with a learned potential, and not DFT (127 atoms): 139 s on one shared H100.", "relaxations with a learned potential, and not DFT, 2 runs (127 to 132 atoms): 2 s each on one shared H100.", "rev-vdW-DF2 relaxation of a slab in our DFT code, 8 runs (127 to 132 atoms): 158 to 576 s each on 16 vCPUs (AMD EPYC, Intel Xeon).", "rev-vdW-DF2 single point on a slab in our DFT code, with a search for lower electronic states, 4 runs (127 to 132 atoms): 97 to 544 s each on 16 vCPUs (AMD EPYC, Intel Xeon).", "a search for a fragment's poses with the learned potential PET-MAD (92 atoms): 521 s on 16 vCPUs (AMD EPYC).", "a search for a fragment's poses among spectators with the learned potential PET-MAD (132 atoms): 816 s on 16 vCPUs (AMD EPYC).", "r²SCAN+rVV10 single point on a slab in our DFT code, with a search for lower electronic states, 2 runs (127 to 132 atoms): 193 to 245 s each on 16 vCPUs (AMD EPYC, Intel Xeon).", "optB88-vdW single point on a slab in our DFT code, with a search for lower electronic states, 2 runs (127 to 132 atoms): 72 to 107 s each on 16 vCPUs (AMD EPYC, Intel Xeon).", "RPBE single point on a slab in our DFT code, with a search for lower electronic states, 2 runs (127 to 132 atoms): 46 to 47 s each on 16 vCPUs (AMD EPYC).", "rev-vdW-DF2 force constants of an adsorbate by finite differences in our DFT code (132 atoms): 894 s on 16 vCPUs (Intel Xeon)."]}